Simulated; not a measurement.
{"formula": "BaZnTeO5", "space_group": "C2/c", "property": "effective masses", "method": {"name": "r²SCAN without spin–orbit coupling or phonons, as the bare bands' conductivity masses, averaged over each edge's carriers at 300 K", "program": "The DFT code and BoltzTraP2 26.3.1", "known_error": "We have no test on bands as narrow as its holes', whose masses depend strongly on the functional, and whose real carriers often hop as small polarons, while in our tests the electrons' masses of 12 semiconductors were 8% off HSE06's."}, "notes": ["A carrier's mass is the harmonic mean over directions.", "The distance to the next band is the least at one k-point, among the states within 0.1 eV of the edge.", "The remaining notes are on the crystal's structure and ground state.", "The gap of an oxide of Zn, Cd, In or tetravalent Sn in r²SCAN is often half the real one."], "values": {"electron_mass_mₑ": 0.37, "electron_masses_by_direction_mₑ": {"at 11° from [101]": 0.34, "along b": 0.35, "at 7° from [10−1]": 0.41}, "electron_density_of_states_mass_mₑ": 0.36, "effective_density_of_conduction_states_at_300_K_per_cm3": 5.4e+18, "conduction_bottom_at": "Γ", "distance_to_the_next_conduction_band_eV": 2.79, "hole_mass_mₑ": 3.3, "hole_masses_by_direction_mₑ": {"at 11° from the normal to the ab plane": 2.5, "along b": 3.3, "at 11° from a": 4.9}, "hole_density_of_states_mass_mₑ": 4.3, "effective_density_of_valence_states_at_300_K_per_cm3": 2.3e+20, "valence_top_at": "Γ", "distance_to_the_next_valence_band_eV": 0.01}, "structure": {"cell": {"a": 6.968, "b": 9.608, "c": 7.46, "beta": 112.56}, "sites": [["Ba", "4e", 0, 0.337, 0.25], ["Zn", "4e", 0, 0.6939, 0.25], ["Te", "4a", 0, 0, 0], ["O", "4e", 0, 0.0599, 0.25], ["O", "8f", 0.0904, 0.1853, 0.587], ["O", "8f", 0.2153, 0.4384, 0.9203]], "relaxed_in": "r²SCAN", "starting_structure": "a calculated one from the Alexandria database"}, "ground_state": {"method": "r²SCAN", "program": "dft", "energy_above_hull_meV_per_atom": 26, "magnetic_order": "none"}, "run_times": {"this_property": ["r²SCAN single point with band energies, 5 runs (16 atoms, 45 k-points): from 8 s (bands at 72 k-points) to 24 s (bands at 320 k-points) on 16 vCPUs (AMD EPYC), summing to 96 s.", "r²SCAN single point with band energies (16 atoms, 45 k-points, bands at 5 k-points): 11 s on 4 vCPUs (AMD EPYC).", "BoltzTraP2, band interpolation and Boltzmann transport (16 atoms, 7 bands, 597 irreducible k-points): 32 s on 4 vCPUs (Intel Xeon).", "Together these used 28 vCPU-minutes."]}}